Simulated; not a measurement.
{"formula": "Y2Fe3Ge5", "space_group": "Ibam", "property": "orbital make-up of the electronic states", "method": {"name": "r²SCAN, with Löwdin's projections of the states", "program": "our DFT code", "known_error": "In our tests on 61 crystals, our DFT code and VASP agreed within 0.05 eV on a centre and 1 point on a share nine times in ten, but another choice of orbitals often changes a share by 10 to 60% of itself, and typically moves a centre by 0.1 eV, or by 0.3 for an early metal's d and 0.7 for a metal's p."}, "notes": ["Our DFT code projects the states on free atoms' orbitals, made orthogonal by Löwdin's method, and our own script averages over energy, so counts and shares are approximate.", "A shell's centre is the mean energy of the middle 80% of its filled states, over all its element's atoms, and its marks are the means around their 10% and 90% points. Its count includes its share of the bonds, so a formally empty shell has one too.", "Energies are from the Fermi level, and states are counted down to −12 eV, or −17 for Y 4d, Ge 4s and Ge 4p. A shell may have gaps between its marks, so its centre is a mean and needn't be a level. Weight in a distant band can pull a mark far out, and the centre too.", "Densities of states are of both spins, and are converged to about 5%, except beside narrow peaks and in dips. Those at the Fermi level are averaged over about 0.1 eV, so beside a steep edge they take in its tail.", "The rest of the states lies in shells that aren't named, such as most elements' outer s, or in no orbital, as between the atoms. Most metals' empty p shells aren't projected on, so their neighbours' counts and shares take in part of that weight.", "The d shell of Y is wide enough to take in part of the neighbours' states, so its weight in the filled states and at the Fermi level can be too high.", "The remaining notes are on the crystal's structure and ground state.", "r²SCAN puts the magnetic metals Cr, Fe and Co too low in energy beside many of their compounds, so one that has been made can seem unstable, most of all where that element is among its competing phases.", "r²SCAN can give a metal moments that are too large, or that the real one lacks, and can choose the wrong order."], "caution": "The crystal's structure or ground state is in some doubt; see the notes after the results.", "values": {"filled_shells": {"Y 4d": {"electrons_per_atom": 2.2, "centre_eV": -2.95, "lower_mark_eV": -8.8, "upper_mark_eV": -0.5}, "Fe 3d": {"electrons_per_atom": 6.9, "centre_eV": -2.27, "lower_mark_eV": -4.1, "upper_mark_eV": -0.6}, "Ge 4s": {"electrons_per_atom": 1.4, "centre_eV": -9.14, "lower_mark_eV": -11.8, "upper_mark_eV": -4.6}, "Ge 4p": {"electrons_per_atom": 2.9, "centre_eV": -3.66, "lower_mark_eV": -7.7, "upper_mark_eV": -1.2}}, "states_at_the_fermi_level_per_eV_per_atom": 0.4, "mean_states_per_eV_per_atom_in_ranges_from_the_fermi_level": {"−1.5 to 0 eV": 0.69, "−0.3 to 0 eV": 0.6, "0 to 0.3 eV": 0.35, "0 to 1.5 eV": 0.51}, "shares_at_the_fermi_level_percent": {"Fe 3d": 57, "Ge 4p": 18, "Y 4d": 17, "Ge 4s": 3, "the rest": 5}, "states_at_the_fermi_level_per_eV_per_atom_of_its_element": {"Y 4d": 0.34, "Fe 3d": 0.76, "Ge 4s": 0.024, "Ge 4p": 0.14}}, "structure": {"cell": {"a": 9.655, "b": 12.179, "c": 5.653}, "sites": [["Y", "8j", 0.2337, 0.3617, 0], ["Fe", "4a", 0, 0, 0.25], ["Fe", "8j", 0.0873, 0.6428, 0], ["Ge", "4b", 0.5, 0, 0.25], ["Ge", "8g", 0, 0.2149, 0.25], ["Ge", "8j", 0.1787, 0.0945, 0]], "relaxed_in": "r²SCAN", "starting_structure": "a calculated one from the Alexandria database"}, "ground_state": {"method": "r²SCAN", "program": "our DFT code", "energy_above_hull_meV_per_atom": 63, "magnetic_order": "antiferromagnetic"}, "notes_on_the_results": {"notes": ["Within 1.5 eV of the Fermi level the density of states, per eV and atom and averaged over about 0.1 eV, is highest (0.84) at −1.00 eV. Within 1.5 eV of the Fermi level it is lowest (0.29) at +0.35 eV.", "The remaining notes are on the crystal's structure and ground state.", "In its magnetic order, a distortion strains the crystal by up to 0.7% and shifts atoms by up to 0.10 Å, which is averaged out in the structure that is given."]}, "run_times": {"this_property": ["Our DFT code, r²SCAN single point with density of states (40 atoms, 147 k-points, 845-point k-mesh for the density of states, spin-polarised): 15 min on 16 vCPUs (AMD EPYC)."]}}